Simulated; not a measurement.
{"material": "amorphous SiO₂/largely crystalline HfO₂ with an oxide layer of 50% Lu and 50% Nd", "family": "dipole layers between amorphous silica and largely crystalline hafnia", "design": {"dopant": "Lu", "codopant": "Nd", "share": 50}, "added_cations_1e14_per_cm2": {"Lu": 3.63, "Nd": 3.63}, "method": "Learned potentials made this structure. NEP89 quenched the two films, and PET-MAD relaxed them, and then, with every mass set to 25 u, melted the middle of the stack at 5000 K, held it at 3200 K for 4.5 ps, cooled it to 1400 K in 9 ps and then to 100 K, and relaxed it. r²SCAN in our DFT code at 500 eV (PAW, Γ point, dipole correction) then relaxed it for up to 12 steps, towards 0.12 eV/Å. Atoms tagged 0 stayed where the potentials put them, and those tagged 2 moved as one body. The undoped stacks' and crystalline oxides' values were calculated beforehand in our DFT code, with the same PAW files. A threshold shift is the vacuum step of a blank, which is the same stack with a layer of HfO₂, less this stack's. The learned potential is poor for open 4f shells, so it melted La in place of Nd, and only the DFT relaxation tells the two apart. There Nd is trivalent, with its 4f electrons held in the core, so their levels are left out of the gap.", "check_against_measurements": "This method missed its check: for six elements, differences between mean shifts were 0.32 V off, where 0.25 was allowed and predicting no change gives 0.44. That supports a large change's direction, and not its size. The other quantities are unchecked. No measured shift was compared for Lu. No measured shift was compared for Nd.", "limits": "There is no silicon channel, gate metal or fixed charge, and the layer was put at the interface by hand. The potentials have no explicit long-range electrostatics. PET-MAD's energies favour large dipoles more than r²SCAN's do, so it probably exaggerates differences between layers. The slab's free faces can set its gap. The melt's height is fixed by an assumed volume for each oxide, which the added thickness mostly repeats.", "note": "This is one small glass. Its step scatters from glass to glass by 0.6 to 1.2 V, depending on the layer, so only the mean of many is a prediction. A state's shares are as our DFT code divides it among the atoms, and another division would give other shares.", "caution": "Some of these results are doubtful; see the notes after them.", "zero_of_the_shifts": "The blank only adds HfO₂ to HfO₂, which should shift nothing, yet its vacuum step lies 0.26 ± 0.05 V from that of the stack with no layer, for an unknown cause. So the zero of these shifts is unsure by about that much, and those from the blank were mostly more negative than the measured ones.", "threshold_shift_of_all_cells_V": {"mean": -0.295, "standard_error": 0.064, "cells": 128, "mean_from_the_stack_with_no_layer": -0.03}, "r2SCAN": {"vacuum_step_hafnia_less_silica_eV": -1.829, "slab_gap_eV": 4.168, "highest_filled_state_shares": {"O": 0.95, "Si": 0.01, "Hf": 0.02, "Lu": 0.01, "Nd": 0.01}, "lowest_empty_state_shares": {"O": 0.41, "Si": 0.0, "Hf": 0.27, "Lu": 0.08, "Nd": 0.23}, "threshold_shift_V": 0.49, "largest_force_left_eV_per_angstrom": 0.118, "dopants": {"Lu": {"effective_coordination_number": 5.57, "oxygen_bond_angstrom": 2.249, "share_of_its_oxygens_on_Si": 0.4, "share_of_its_oxygens_on_Hf": 0.65}, "Nd": {"effective_coordination_number": 5.14, "oxygen_bond_angstrom": 2.398, "share_of_its_oxygens_on_Si": 0.29, "share_of_its_oxygens_on_Hf": 0.71}}, "Si_O_Si_bridges": 42, "oxygens_on_one_Si": 12, "O_O_bonds": 0}, "structure_from_the_learned_potentials": {"cell_angstrom": [10.5, 10.5, 30.0], "elements": "O Si O O O O Si O O O Si O O O Si O O Si O Si O Si O O O Si O Si Si O Si Si O O O O Si O O O O O Si O O O O O Si Si Si Si O O O O O O O O Si O O Si Si Si O O Si O Si O Hf O O O Hf Hf Hf O O O Hf Hf O O O Hf Hf O O Hf O O O O Hf O O Hf Hf Hf O O O O O O Hf O Hf O O O O O Hf O Hf Hf O Hf O Hf O O O O O O Hf O Hf O O O O O Hf Hf O O O O O O O O Lu Lu O O Lu Nd O O O Lu O Nd O Nd Nd O", "tags": "10101111011001011011101010001011110111000010000100101010010000010110110022222221112212211212111112211222112221112121212121212121221122121211121111111111111111111111", "positions_angstrom": [[6.981, 9.472, 13.921], [9.276, 6.598, 9.137], [1.408, 10.296, 10.728], [2.996, 5.014, 5.42], [7.507, 1.999, 11.509], [0.217, 8.852, 12.443], [7.837, 3.146, 12.581], [0.286, 0.843, 12.898], [1.563, 6.036, 7.151], [8.602, 6.44, 10.6], [0.404, 2.504, 12.829], [9.256, 2.443, 7.705], [2.486, 1.594, 9.144], [6.664, 6.92, 12.669], [8.118, 1.306, 7.594], [9.236, 0.138, 10.759], [5.569, 0.96, 13.081], [5.619, 5.34, 8.691], [3.828, 0.845, 11.226], [2.788, 0.363, 10.12], [7.441, 4.527, 11.891], [3.418, 9.474, 7.674], [7.165, 3.565, 16.587], [8.483, 7.932, 8.619], [4.633, 8.991, 12.829], [4.455, 5.193, 6.123], [5.246, 6.572, 5.761], [1.819, 4.564, 6.488], [5.94, 9.914, 12.666], [4.248, 5.209, 7.781], [6.537, 2.548, 15.438], [1.326, 3.941, 10.4], [7.06, 3.052, 14.0], [0.677, 5.207, 11.114], [0.328, 7.123, 9.084], [4.644, 3.278, 12.013], [0.057, 10.245, 11.646], [2.924, 4.155, 10.205], [0.644, 3.569, 8.992], [4.739, 2.2, 7.837], [10.146, 8.079, 6.709], [4.772, 8.794, 7.098], [7.892, 6.075, 12.017], [6.522, 4.073, 8.172], [7.016, 1.912, 6.56], [3.622, 9.763, 9.277], [6.17, 6.789, 8.219], [6.717, 10.056, 11.214], [5.922, 2.996, 7.081], [5.887, 7.631, 6.846], [7.693, 0.717, 10.558], [8.675, 8.676, 7.193], [1.18, 3.255, 14.011], [8.685, 10.321, 7.242], [1.11, 2.66, 11.386], [0.257, 4.085, 6.384], [2.465, 3.141, 7.009], [9.411, 3.095, 12.885], [2.119, 8.528, 7.527], [7.323, 1.287, 9.008], [10.026, 3.853, 7.838], [3.101, 0.407, 6.941], [5.366, 3.873, 5.821], [4.104, 4.617, 11.209], [0.922, 7.451, 7.59], [6.783, 9.972, 15.511], [5.276, 9.668, 15.969], [9.201, 5.213, 8.238], [4.305, 1.762, 12.448], [5.283, 5.24, 10.257], [3.167, 1.871, 7.689], [7.318, 8.254, 6.355], [9.79, 2.553, 23.05], [8.435, 9.557, 24.511], [3.184, 6.053, 24.521], [8.434, 6.052, 24.512], [9.803, 6.052, 23.044], [7.133, 4.3, 24.15], [9.802, 9.554, 23.042], [9.769, 6.239, 20.914], [7.343, 1.922, 19.492], [10.059, 2.364, 20.859], [1.888, 7.803, 24.151], [7.14, 7.804, 24.142], [10.379, 9.95, 18.509], [8.376, 0.817, 22.56], [5.985, 2.555, 24.579], [5.792, 0.86, 20.259], [7.963, 7.964, 20.521], [3.126, 4.295, 22.569], [7.108, 1.05, 15.721], [1.88, 0.805, 24.158], [10.141, 4.341, 18.265], [4.942, 2.79, 15.683], [3.968, 8.392, 18.422], [2.515, 7.593, 14.187], [3.309, 4.609, 19.804], [0.732, 2.553, 24.58], [5.655, 4.301, 22.766], [9.797, 8.472, 17.001], [0.023, 4.348, 20.22], [4.55, 6.053, 23.048], [0.407, 4.301, 22.767], [5.995, 6.058, 24.57], [2.728, 0.537, 15.959], [9.644, 6.867, 15.8], [3.139, 7.805, 22.566], [5.654, 0.807, 22.766], [4.538, 2.554, 23.057], [5.039, 0.781, 18.503], [8.366, 3.192, 18.163], [8.958, 7.753, 18.832], [5.996, 9.552, 24.572], [7.878, 8.974, 16.192], [5.665, 7.805, 22.754], [7.188, 9.798, 20.214], [7.133, 0.806, 24.149], [4.858, 2.612, 20.934], [4.55, 9.555, 23.05], [3.664, 8.006, 20.316], [3.176, 2.556, 24.539], [0.42, 7.667, 19.8], [8.377, 4.294, 22.562], [3.943, 10.118, 17.432], [0.743, 6.057, 24.574], [1.907, 8.85, 20.389], [3.184, 9.556, 24.522], [3.158, 5.174, 17.953], [0.406, 0.808, 22.767], [3.125, 0.817, 22.571], [0.833, 0.812, 17.16], [8.278, 4.27, 19.855], [1.882, 4.3, 24.157], [8.427, 2.555, 24.529], [9.74, 9.254, 20.95], [0.417, 7.804, 22.757], [1.606, 5.878, 20.046], [8.39, 7.805, 22.556], [2.79, 2.741, 15.212], [6.476, 4.523, 20.576], [4.532, 9.699, 20.933], [0.742, 9.55, 24.573], [5.397, 4.407, 18.95], [4.257, 6.06, 20.901], [3.14, 1.609, 13.542], [9.549, 1.682, 17.901], [0.332, 9.84, 15.864], [5.838, 6.318, 15.361], [7.736, 7.167, 14.719], [9.022, 0.54, 19.851], [0.874, 7.431, 17.858], [6.756, 6.433, 20.587], [4.559, 6.968, 13.631], [1.829, 0.948, 20.577], [9.01, 6.254, 13.2], [1.408, 2.729, 16.645], [2.326, 0.484, 18.459], [4.924, 4.869, 16.697], [3.144, 4.691, 15.413], [1.155, 5.358, 16.725], [3.593, 5.704, 12.267], [0.834, 6.565, 12.807], [2.162, 9.787, 14.02], [1.856, 3.255, 20.02]]}, "structure_after_r2SCAN": {"cell_angstrom": [10.5, 10.5, 30.0], "elements": "O Si O O O O Si O O O Si O O O Si O O Si O Si O Si O O O Si O Si Si O Si Si O O O O Si O O O O O Si O O O O O Si Si Si Si O O O O O O O O Si O O Si Si Si O O Si O Si O Hf O O O Hf Hf Hf O O O Hf Hf O O O Hf Hf O O Hf O O O O Hf O O Hf Hf Hf O O O O O O Hf O Hf O O O O O Hf O Hf Hf O Hf O Hf O O O O O O Hf O Hf O O O O O Hf Hf O O O O O O O O Lu Lu O O Lu Nd O O O Lu O Nd O Nd Nd O", "tags": "10101111011001011011101010001011110111000010000100101010010000010110110022222221112212211212111112211222112221112121212121212121221122121211121111111111111111111111", "positions_angstrom": [[7.143, 9.646, 13.86], [9.276, 6.598, 9.137], [1.53, 10.35, 10.852], [2.996, 5.014, 5.42], [7.611, 2.063, 11.492], [0.256, 8.977, 12.524], [7.946, 3.235, 12.533], [0.41, 0.965, 12.953], [1.563, 6.036, 7.151], [8.65, 6.542, 10.61], [0.51, 2.634, 12.826], [9.256, 2.443, 7.705], [2.486, 1.594, 9.144], [6.751, 6.984, 12.671], [8.118, 1.306, 7.594], [9.321, 0.215, 10.793], [5.649, 1.069, 13.048], [5.619, 5.34, 8.691], [3.974, 0.927, 11.146], [2.862, 0.4, 10.13], [7.582, 4.59, 11.78], [3.418, 9.474, 7.674], [7.47, 3.868, 16.466], [8.483, 7.932, 8.619], [4.715, 9.071, 12.942], [4.455, 5.193, 6.123], [5.246, 6.572, 5.761], [1.819, 4.564, 6.488], [6.0, 10.009, 12.668], [4.248, 5.209, 7.781], [6.774, 2.791, 15.405], [1.325, 4.011, 10.385], [7.093, 3.267, 13.906], [0.674, 5.267, 11.105], [0.328, 7.123, 9.084], [4.644, 3.395, 12.037], [0.137, 10.367, 11.708], [2.925, 4.215, 10.188], [0.644, 3.569, 8.992], [4.739, 2.2, 7.837], [10.146, 8.079, 6.709], [4.772, 8.794, 7.098], [7.966, 6.136, 12.013], [6.522, 4.073, 8.172], [7.016, 1.912, 6.56], [3.622, 9.763, 9.277], [6.17, 6.789, 8.219], [6.768, 10.11, 11.208], [5.922, 2.996, 7.081], [5.887, 7.631, 6.846], [7.755, 0.762, 10.562], [8.675, 8.676, 7.193], [1.366, 3.499, 13.879], [8.685, 10.321, 7.242], [1.116, 2.709, 11.34], [0.257, 4.085, 6.384], [2.465, 3.141, 7.009], [9.492, 3.152, 12.958], [2.119, 8.528, 7.527], [7.323, 1.287, 9.008], [10.026, 3.853, 7.838], [3.101, 0.407, 6.941], [5.366, 3.873, 5.821], [4.09, 4.707, 11.194], [0.922, 7.451, 7.59], [7.027, 10.26, 15.422], [5.529, 10.077, 15.92], [9.201, 5.213, 8.238], [4.378, 1.841, 12.394], [5.299, 5.274, 10.256], [3.167, 1.871, 7.689], [7.318, 8.254, 6.355], [10.283, 3.258, 22.886], [8.928, 10.262, 24.347], [3.677, 6.758, 24.356], [8.928, 6.757, 24.348], [10.296, 6.756, 22.879], [7.626, 5.005, 23.986], [10.295, 10.259, 22.878], [10.245, 6.952, 20.734], [7.801, 2.609, 19.363], [10.567, 3.037, 20.667], [2.381, 8.507, 23.986], [7.633, 8.508, 23.978], [10.756, 10.4, 18.356], [8.869, 1.522, 22.396], [6.478, 3.26, 24.414], [6.242, 1.505, 20.08], [8.379, 8.57, 20.384], [3.619, 5.0, 22.405], [7.443, 1.322, 15.609], [2.373, 1.51, 23.994], [10.638, 4.956, 18.021], [5.182, 2.986, 15.709], [4.272, 9.025, 18.318], [2.486, 7.649, 14.299], [3.736, 5.399, 19.622], [1.225, 3.258, 24.416], [6.148, 5.005, 22.602], [10.064, 8.871, 16.79], [0.48, 5.07, 19.978], [5.043, 6.758, 22.884], [0.9, 5.005, 22.603], [6.488, 6.763, 24.406], [2.948, 0.827, 15.872], [9.972, 7.274, 15.6], [3.632, 8.51, 22.402], [6.147, 1.512, 22.602], [5.031, 3.259, 22.893], [5.444, 1.423, 18.357], [8.853, 3.792, 17.961], [9.304, 8.313, 18.672], [6.489, 10.256, 24.408], [8.113, 9.267, 16.1], [6.158, 8.509, 22.59], [7.622, 10.436, 20.045], [7.626, 1.511, 23.985], [5.41, 3.296, 20.795], [5.043, 10.26, 22.886], [4.016, 8.725, 20.226], [3.669, 3.261, 24.374], [0.83, 8.431, 19.559], [8.87, 4.999, 22.397], [4.276, 10.73, 17.351], [1.236, 6.761, 24.41], [2.276, 9.595, 20.279], [3.677, 10.261, 24.358], [3.539, 5.734, 17.712], [0.899, 1.512, 22.603], [3.618, 1.522, 22.407], [1.182, 1.249, 17.04], [8.77, 4.93, 19.621], [2.375, 5.005, 23.992], [8.92, 3.26, 24.365], [10.149, 9.91, 20.794], [0.91, 8.508, 22.593], [2.072, 6.638, 19.838], [8.883, 8.51, 22.392], [3.055, 3.101, 15.019], [6.971, 5.072, 20.417], [4.98, 10.391, 20.782], [1.235, 10.255, 24.409], [5.824, 5.098, 18.818], [4.69, 6.813, 20.738], [3.208, 1.692, 13.481], [9.974, 2.233, 17.788], [0.549, 10.286, 15.706], [6.084, 6.633, 15.345], [7.913, 7.469, 14.598], [9.449, 1.163, 19.713], [1.235, 7.979, 17.62], [7.252, 6.982, 20.59], [4.56, 6.976, 13.704], [2.276, 1.784, 20.47], [9.116, 6.324, 13.17], [1.808, 3.17, 16.496], [2.671, 1.138, 18.388], [5.292, 5.149, 16.601], [3.57, 5.054, 15.122], [1.646, 5.998, 16.43], [3.581, 5.841, 12.208], [0.863, 6.739, 12.727], [2.233, 9.964, 14.06], [2.349, 4.007, 19.909]]}, "notes_on_the_results": {"known_limit": "Where our DFT code holds a lanthanide's 4f shell in the core, it uses pslibrary's PAW files with an added f projector. That projector was set by agreement with VASP, so a repeat in VASP isn't wholly independent. "}, "run_times": ["melt and quench of 2 cells with the learned potential PET-MAD, 64 runs (164 atoms): 2,451 to 6,297 s each on 4 vCPUs (AMD EPYC, Intel Xeon).", "r²SCAN relaxation in our DFT code, 128 runs (164 atoms): 128 to 1,250 s each on 16 vCPUs (AMD EPYC, Intel Xeon).", "HSE06 single point in our DFT code, 4 runs (164 atoms): 422 to 1,020 s each on 16 vCPUs (AMD EPYC, Intel Xeon)."]}